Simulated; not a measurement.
{"material": "amorphous SiO₂/largely crystalline HfO₂ with an oxide layer of 75% Sm and 25% Zr", "family": "dipole layers between amorphous silica and largely crystalline hafnia", "design": {"dopant": "Zr", "codopant": "Sm", "share": 75}, "added_cations_1e14_per_cm2": {"Sm": 5.44, "Zr": 1.81}, "method": "Learned potentials made this structure. NEP89 quenched the two films, and PET-MAD relaxed them, and then, with every mass set to 25 u, melted the middle of the stack at 5000 K, held it at 3200 K for 4.5 ps, cooled it to 1400 K in 9 ps and then to 100 K, and relaxed it. r²SCAN in our DFT code at 500 eV (PAW, Γ point, dipole correction) then relaxed it for up to 12 steps, towards 0.12 eV/Å. Atoms tagged 0 stayed where the potentials put them, and those tagged 2 moved as one body. The undoped stacks' and crystalline oxides' values were calculated beforehand in our DFT code, with the same PAW files. A threshold shift is the vacuum step of a blank, which is the same stack with a layer of HfO₂, less this stack's. The learned potential is poor for open 4f shells, so it melted Y in place of Sm, and only the DFT relaxation tells the two apart. There Sm is trivalent, with its 4f electrons held in the core, so their levels are left out of the gap.", "check_against_measurements": "This method missed its check: for six elements, differences between mean shifts were 0.32 V off, where 0.25 was allowed and predicting no change gives 0.44. That supports a large change's direction, and not its size. The other quantities are unchecked. No measured shift was compared for Sm. No measured shift was compared for Zr.", "limits": "There is no silicon channel, gate metal or fixed charge, and the layer was put at the interface by hand. The potentials have no explicit long-range electrostatics. PET-MAD's energies favour large dipoles more than r²SCAN's do, so it probably exaggerates differences between layers. The slab's free faces can set its gap. The melt's height is fixed by an assumed volume for each oxide, which the added thickness mostly repeats.", "note": "This is one small glass. Its step scatters from glass to glass by 0.6 to 1.2 V, depending on the layer, so only the mean of many is a prediction. A state's shares are as our DFT code divides it among the atoms, and another division would give other shares.", "caution": "Some of these results are doubtful; see the notes after them.", "zero_of_the_shifts": "The blank only adds HfO₂ to HfO₂, which should shift nothing, yet its vacuum step lies 0.26 ± 0.05 V from that of the stack with no layer, for an unknown cause. So the zero of these shifts is unsure by about that much, and those from the blank were mostly more negative than the measured ones.", "threshold_shift_of_all_cells_V": {"mean": -0.406, "standard_error": 0.067, "cells": 128, "mean_from_the_stack_with_no_layer": -0.142}, "r2SCAN": {"vacuum_step_hafnia_less_silica_eV": -2.096, "slab_gap_eV": 3.892, "highest_filled_state_shares": {"O": 0.96, "Si": 0.02, "Hf": 0.01, "Zr": 0.0, "Sm": 0.02}, "lowest_empty_state_shares": {"O": 0.39, "Si": 0.0, "Hf": 0.61, "Zr": 0.0, "Sm": 0.0}, "threshold_shift_V": 0.504, "largest_force_left_eV_per_angstrom": 0.72, "dopants": {"Sm": {"effective_coordination_number": 5.39, "oxygen_bond_angstrom": 2.353, "share_of_its_oxygens_on_Si": 0.63, "share_of_its_oxygens_on_Hf": 0.48}, "Zr": {"effective_coordination_number": 4.86, "oxygen_bond_angstrom": 2.071, "share_of_its_oxygens_on_Si": 0.3, "share_of_its_oxygens_on_Hf": 0.6}}, "Si_O_Si_bridges": 38, "oxygens_on_one_Si": 20, "O_O_bonds": 0}, "structure_from_the_learned_potentials": {"cell_angstrom": [10.5, 10.5, 29.0], "elements": "O O O Si O Si O Si O O O Si Si O Si O Si O O Si O O O Si Si O O O Si Si O Si O Si O Si O Si O Si O O Si O Si O O O O Si O O O O O O O O O O Si O Si O Si O O O O O Si O O O O O Hf O Hf Hf Hf Hf O O O O Hf O O Hf O O Hf O O Hf O O Hf O O O Hf O O O O Hf O Hf Hf O O O Hf O Hf O Hf O Hf O O Hf O O O O O O O O O O Hf Hf O Hf O Hf O O Hf O Zr O O O O Sm Sm Sm Sm Sm O Sm Zr O O O O O O O O", "tags": "000101100101110000010110110111000110101010011011010010101100001101010001111121112211212122222212221121112121221222111212111222212112112122122112111111111111111111111", "positions_angstrom": [[5.747, 2.725, 7.565], [1.735, 3.892, 5.596], [0.318, 4.396, 7.742], [6.397, 2.909, 9.029], [6.294, 5.914, 7.425], [2.925, 4.497, 13.443], [3.788, 4.181, 12.111], [0.259, 4.372, 6.115], [9.318, 0.576, 5.334], [10.198, 9.613, 15.14], [5.131, 6.697, 5.329], [0.09, 9.675, 11.444], [0.521, 4.825, 9.333], [1.064, 3.356, 10.048], [8.843, 1.992, 5.994], [10.344, 5.91, 5.712], [7.461, 5.685, 8.527], [9.013, 8.357, 5.974], [1.593, 8.544, 7.698], [6.165, 1.212, 13.444], [6.5, 4.325, 5.374], [5.701, 9.062, 9.723], [8.999, 9.716, 11.516], [5.953, 2.95, 5.976], [1.629, 7.914, 9.223], [7.992, 6.685, 12.495], [3.918, 0.04, 8.561], [9.877, 5.269, 10.372], [0.357, 8.387, 14.307], [4.332, 8.957, 8.937], [9.634, 3.344, 5.505], [9.035, 6.769, 6.176], [1.346, 0.962, 8.367], [5.209, 3.572, 11.602], [8.386, 4.355, 17.308], [6.416, 5.857, 5.795], [0.598, 8.792, 10.149], [2.049, 9.017, 6.216], [6.378, 4.659, 11.954], [10.226, 0.905, 8.398], [7.023, 6.373, 9.973], [4.352, 7.884, 7.668], [3.193, 3.701, 6.324], [1.435, 6.275, 9.253], [6.714, 6.228, 11.586], [0.735, 9.336, 5.358], [3.108, 8.29, 9.871], [5.498, 7.152, 12.266], [9.304, 1.963, 7.564], [1.255, 4.749, 17.985], [8.743, 6.346, 7.749], [9.842, 10.011, 7.671], [7.007, 6.525, 15.529], [4.4, 3.028, 5.411], [6.982, 1.578, 9.644], [3.531, 5.275, 6.805], [5.179, 3.443, 9.997], [5.397, 1.29, 14.858], [7.236, 1.981, 5.659], [2.794, 10.474, 6.323], [9.833, 9.723, 6.071], [7.792, 6.409, 5.221], [0.28, 2.173, 10.94], [0.432, 3.426, 18.528], [3.943, 6.858, 6.431], [9.795, 1.358, 9.89], [7.516, 4.09, 8.844], [1.909, 8.058, 14.728], [2.828, 7.73, 5.618], [3.059, 2.506, 7.446], [2.815, 0.906, 7.676], [5.41, 2.124, 12.297], [2.51, 8.134, 20.011], [8.536, 1.264, 16.109], [9.246, 4.47, 14.579], [1.375, 8.631, 17.57], [0.505, 5.602, 23.349], [6.909, 6.171, 18.76], [8.899, 5.837, 15.954], [7.582, 7.953, 19.25], [2.256, 8.267, 22.244], [7.504, 5.603, 23.349], [5.49, 8.182, 20.01], [10.168, 0.695, 18.194], [7.506, 6.855, 21.765], [5.571, 4.424, 16.715], [9.254, 8.266, 22.247], [0.146, 5.857, 17.422], [7.503, 4.131, 21.961], [5.752, 3.015, 22.251], [0.504, 9.381, 21.961], [9.253, 4.455, 23.776], [7.506, 0.35, 23.355], [7.502, 1.604, 21.773], [4.043, 6.922, 17.563], [0.505, 0.35, 23.355], [5.759, 9.703, 23.776], [2.254, 4.453, 23.778], [0.715, 1.668, 19.688], [2.484, 0.573, 19.504], [7.507, 9.384, 21.958], [9.041, 7.885, 17.626], [6.488, 4.267, 18.393], [7.18, 2.206, 18.039], [5.749, 1.647, 23.727], [4.586, 8.04, 14.92], [2.253, 6.895, 23.716], [0.463, 7.467, 18.799], [5.754, 6.898, 23.719], [4.003, 5.603, 23.347], [5.023, 6.144, 15.965], [4.001, 4.13, 21.959], [9.252, 9.702, 23.779], [9.256, 1.645, 23.727], [3.924, 9.652, 19.524], [9.393, 8.06, 20.102], [9.308, 2.508, 17.47], [2.252, 1.643, 23.73], [9.008, 9.846, 16.744], [5.752, 4.457, 23.773], [4.034, 2.375, 19.498], [6.008, 2.937, 20.114], [2.551, 0.34, 15.823], [2.252, 3.012, 22.254], [0.504, 6.854, 21.764], [4.005, 6.855, 21.764], [2.257, 9.701, 23.774], [7.27, 9.457, 15.87], [9.257, 6.896, 23.721], [7.577, 9.972, 18.656], [4.384, 9.627, 17.603], [0.504, 1.603, 21.772], [2.368, 4.249, 16.979], [5.307, 0.61, 19.686], [9.252, 3.015, 22.253], [3.842, 6.417, 19.494], [4.001, 1.604, 21.772], [5.757, 8.267, 22.245], [1.839, 5.8, 19.146], [4.007, 0.35, 23.354], [4.009, 9.383, 21.96], [9.143, 2.274, 19.988], [7.307, 1.207, 19.768], [0.504, 4.13, 21.962], [2.429, 2.369, 16.058], [4.013, 2.074, 17.561], [0.385, 2.457, 16.064], [0.829, 0.696, 11.63], [0.625, 8.729, 12.72], [3.416, 7.331, 13.118], [9.933, 5.401, 12.524], [5.916, 0.654, 16.758], [6.799, 8.276, 13.966], [7.063, 10.332, 10.755], [9.901, 7.083, 14.54], [9.527, 2.254, 14.189], [2.912, 9.015, 16.293], [4.471, 4.581, 19.226], [7.691, 1.695, 13.43], [2.246, 2.988, 20.183], [2.544, 3.169, 14.252], [1.78, 5.57, 12.976], [6.181, 10.151, 12.864], [3.902, 5.5, 14.374], [10.198, 3.006, 12.218]]}, "structure_after_r2SCAN": {"cell_angstrom": [10.5, 10.5, 29.0], "elements": "O O O Si O Si O Si O O O Si Si O Si O Si O O Si O O O Si Si O O O Si Si O Si O Si O Si O Si O Si O O Si O Si O O O O Si O O O O O O O O O O Si O Si O Si O O O O O Si O O O O O Hf O Hf Hf Hf Hf O O O O Hf O O Hf O O Hf O O Hf O O Hf O O O Hf O O O O Hf O Hf Hf O O O Hf O Hf O Hf O Hf O O Hf O O O O O O O O O O Hf Hf O Hf O Hf O O Hf O Zr O O O O Sm Sm Sm Sm Sm O Sm Zr O O O O O O O O", "tags": "000101100101110000010110110111000110101010011011010010101100001101010001111121112211212122222212221121112121221222111212111222212112112122122112111111111111111111111", "positions_angstrom": [[5.747, 2.725, 7.565], [1.735, 3.892, 5.596], [0.318, 4.396, 7.742], [6.414, 2.915, 8.999], [6.294, 5.914, 7.425], [3.019, 4.589, 13.145], [3.865, 4.572, 11.745], [0.259, 4.372, 6.115], [9.318, 0.576, 5.334], [10.419, 9.565, 14.849], [5.131, 6.697, 5.329], [0.332, 9.653, 11.43], [0.55, 4.819, 9.317], [1.157, 3.331, 9.967], [8.843, 1.992, 5.994], [10.344, 5.91, 5.712], [7.461, 5.685, 8.527], [9.013, 8.357, 5.974], [1.593, 8.544, 7.698], [6.125, 1.319, 13.159], [6.5, 4.325, 5.374], [5.736, 9.054, 9.649], [9.311, 9.865, 11.936], [5.953, 2.95, 5.976], [1.637, 7.897, 9.197], [8.131, 6.676, 12.383], [3.918, 0.04, 8.561], [9.92, 5.191, 10.374], [0.598, 8.272, 14.134], [4.344, 8.966, 8.914], [9.634, 3.344, 5.505], [9.035, 6.769, 6.176], [1.346, 0.962, 8.367], [5.229, 3.744, 11.432], [8.684, 4.71, 17.392], [6.416, 5.857, 5.795], [0.548, 8.785, 10.073], [2.049, 9.017, 6.216], [6.506, 4.687, 11.822], [10.226, 0.905, 8.398], [7.11, 6.463, 9.904], [4.352, 7.884, 7.668], [3.193, 3.701, 6.324], [1.457, 6.273, 9.23], [6.839, 6.257, 11.497], [0.735, 9.336, 5.358], [3.107, 8.301, 9.885], [5.649, 7.217, 12.076], [9.304, 1.963, 7.564], [1.667, 4.844, 17.496], [8.743, 6.346, 7.749], [9.842, 10.011, 7.671], [7.184, 6.594, 15.272], [4.4, 3.028, 5.411], [6.998, 1.585, 9.623], [3.531, 5.275, 6.805], [5.182, 3.524, 9.854], [5.343, 1.369, 14.573], [7.236, 1.981, 5.659], [2.794, 10.474, 6.323], [9.833, 9.723, 6.071], [7.792, 6.409, 5.221], [0.42, 2.154, 10.846], [0.744, 3.507, 17.904], [3.943, 6.858, 6.431], [9.824, 1.291, 9.916], [7.516, 4.09, 8.844], [2.074, 7.842, 14.632], [2.828, 7.73, 5.618], [3.059, 2.506, 7.446], [2.815, 0.906, 7.676], [5.299, 2.326, 12.17], [2.891, 8.151, 19.555], [8.794, 1.234, 15.688], [9.539, 4.303, 15.022], [1.487, 8.733, 17.294], [0.877, 5.659, 22.873], [6.671, 6.326, 18.51], [9.089, 6.069, 15.949], [7.865, 7.974, 18.865], [2.628, 8.324, 21.768], [7.875, 5.66, 22.873], [5.852, 8.39, 19.624], [10.279, 0.981, 17.725], [7.877, 6.912, 21.29], [5.883, 4.435, 16.306], [9.626, 8.323, 21.771], [0.554, 6.037, 17.13], [7.874, 4.188, 21.486], [6.123, 3.072, 21.775], [0.875, 9.438, 21.486], [9.624, 4.512, 23.3], [7.877, 0.408, 22.879], [7.874, 1.662, 21.298], [4.221, 6.987, 17.104], [0.876, 0.407, 22.88], [6.13, 9.76, 23.301], [2.626, 4.51, 23.303], [0.969, 1.84, 19.157], [2.764, 0.643, 19.1], [7.878, 9.441, 21.482], [8.997, 7.814, 17.165], [6.766, 4.342, 18.015], [7.616, 2.392, 17.539], [6.121, 1.704, 23.252], [4.751, 8.095, 14.627], [2.624, 6.952, 23.241], [1.031, 7.468, 18.652], [6.126, 6.955, 23.243], [4.374, 5.66, 22.871], [5.204, 6.129, 15.574], [4.372, 4.187, 21.483], [9.624, 9.759, 23.304], [9.627, 1.702, 23.252], [4.288, 9.838, 19.167], [9.748, 8.071, 19.632], [9.678, 2.868, 16.53], [2.623, 1.7, 23.254], [9.304, 9.924, 16.577], [6.123, 4.514, 23.297], [4.334, 2.486, 19.032], [6.382, 3.016, 19.657], [2.829, 0.218, 15.369], [2.624, 3.07, 21.778], [0.875, 6.911, 21.288], [4.376, 6.912, 21.288], [2.628, 9.758, 23.299], [7.556, 9.564, 15.609], [9.628, 6.953, 23.245], [7.994, 10.021, 18.355], [4.654, 9.635, 17.262], [0.876, 1.66, 21.296], [2.642, 4.26, 16.388], [5.714, 0.754, 19.082], [9.624, 3.072, 21.777], [4.414, 6.479, 19.027], [4.373, 1.661, 21.296], [6.128, 8.324, 21.769], [2.342, 5.768, 18.725], [4.378, 0.407, 22.879], [4.38, 9.44, 21.485], [9.54, 2.46, 19.696], [7.814, 1.398, 19.248], [0.876, 4.187, 21.486], [2.816, 2.262, 15.502], [4.225, 2.109, 17.128], [0.761, 2.227, 15.391], [1.062, 0.686, 11.513], [1.067, 8.705, 12.58], [3.479, 7.445, 12.711], [9.947, 5.149, 12.642], [6.179, 0.755, 16.45], [7.028, 8.372, 13.768], [7.292, 10.25, 10.593], [10.046, 7.049, 14.292], [9.792, 1.184, 13.639], [3.194, 8.936, 16.009], [4.724, 4.557, 18.76], [7.684, 1.703, 13.166], [2.541, 3.086, 19.701], [2.849, 3.114, 13.716], [1.765, 5.57, 12.809], [6.142, 10.266, 12.55], [4.017, 5.544, 14.064], [10.284, 2.869, 12.145]]}, "notes_on_the_results": {"known_limit": "Where our DFT code holds a lanthanide's 4f shell in the core, it uses pslibrary's PAW files with an added f projector. That projector was set by agreement with VASP, so a repeat in VASP isn't wholly independent. "}, "run_times": ["melt and quench of 2 cells with the learned potential PET-MAD, 64 runs (165 atoms): 2,221 to 6,675 s each on 4 vCPUs (AMD EPYC, Intel Xeon).", "r²SCAN relaxation in our DFT code, 128 runs (165 atoms): 161 to 1,222 s each on 16 vCPUs (AMD EPYC, Intel Xeon).", "HSE06 single point in our DFT code, 4 runs (165 atoms): 526 to 1,057 s each on 16 vCPUs (AMD EPYC, Intel Xeon)."]}